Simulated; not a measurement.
{"formula": "Au4Zn2In", "space_group": "Cmcm", "property": "orbital make-up of the electronic states", "method": {"name": "r²SCAN, with Löwdin's projections of the states", "program": "our DFT code", "known_error": "In our tests on 61 crystals, our DFT code and VASP agreed within 0.05 eV on a centre and 1 point on a share nine times in ten, but another choice of orbitals often changes a share by 10 to 60% of itself, and typically moves a centre by 0.1 eV, or by 0.3 for an early metal's d and 0.7 for a metal's p."}, "notes": ["Our DFT code projects the states on free atoms' orbitals, made orthogonal by Löwdin's method, and our own script averages over energy, so counts and shares are approximate.", "A shell's centre is the mean energy of the middle 80% of its filled states, over all its element's atoms, and its marks are the means around their 10% and 90% points. Its count includes its share of the bonds, so a formally empty shell has one too.", "In our tests against measurement (in arXiv:1505.05245 and arXiv:2007.11150), r²SCAN put the d states of Zn and Cd 1.6 to 3.2 eV too high.", "Energies are from the Fermi level, and states are counted down to −12 eV, or −17 for Zn 3d, In 5s and In 5p. A shell may have gaps between its marks, so its centre is a mean and needn't be a level. Weight in a distant band can pull a mark far out, and the centre too.", "Densities of states are of both spins, and are converged to about 5%, except beside narrow peaks and in dips. Those at the Fermi level are averaged over about 0.1 eV, so beside a steep edge they take in its tail.", "These states are calculated without spin–orbit coupling, which would split Au 5d and In 5p."], "caution": "Some of these results are doubtful; see the notes after them.", "values": {"filled_shells": {"Au 5d": {"electrons_per_atom": 9.7, "centre_eV": -4.95, "lower_mark_eV": -6.7, "upper_mark_eV": -3.5}, "Zn 3d": {"electrons_per_atom": 10.0, "centre_eV": -7.82, "lower_mark_eV": -8.2, "upper_mark_eV": -6.8}, "In 5s": {"electrons_per_atom": 1.4, "centre_eV": -5.94, "lower_mark_eV": -9.1, "upper_mark_eV": -1.1}, "In 5p": {"electrons_per_atom": 2.5, "centre_eV": -3.98, "lower_mark_eV": -7.8, "upper_mark_eV": -0.6}}, "states_at_the_fermi_level_per_eV_per_atom": 0.26, "mean_states_per_eV_per_atom_in_ranges_from_the_fermi_level": {"−1.5 to 0 eV": 0.27, "−0.3 to 0 eV": 0.26, "0 to 0.3 eV": 0.28, "0 to 1.5 eV": 0.29}, "shares_at_the_fermi_level_percent": {"In 5p": 21, "Au 5d": 16, "In 5s": 6, "Zn 3d": 1, "the rest": 56}, "states_at_the_fermi_level_per_eV_per_atom_of_its_element": {"Au 5d": 0.07, "Zn 3d": 0.006, "In 5s": 0.11, "In 5p": 0.38}}, "structure": {"cell": {"a": 4.922, "b": 7.476, "c": 13.551}, "sites": [["Au", "4a", 0, 0, 0], ["Au", "4c", 0, 0.4005, 0.25], ["Au", "8f", 0, 0.2872, 0.6291], ["Zn", "8f", 0, 0.3522, 0.0601], ["In", "4c", 0, 0.0441, 0.25]], "relaxed_in": "r²SCAN", "starting_structure": "a calculated one from the Alexandria database"}, "ground_state": {"method": "r²SCAN", "program": "our DFT code", "energy_above_hull_meV_per_atom": 78, "magnetic_order": "none"}, "notes_on_the_results": {"notes": ["Within 1.5 eV of the Fermi level the density of states, per eV and atom and averaged over about 0.1 eV, is highest (0.33) at +1.35 eV. Within 1.5 eV of the Fermi level it is lowest (0.25) at +0.75 eV.", "The rest of the states lies in shells that aren't named, such as most elements' outer s, or in no orbital, as between the atoms. At the Fermi level it is so large that the named shells are a poor description. Most metals' empty p shells aren't projected on, so their neighbours' counts and shares take in part of that weight."]}, "run_times": {"this_property": ["Our DFT code, r²SCAN single point with density of states (14 atoms, 243 k-points, 1,280-point k-mesh for the density of states): 85 s on 16 vCPUs (Intel Xeon)."]}}